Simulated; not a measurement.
{"formula": "ScPd2Ga3", "space_group": "P6/mmm", "property": "relaxed structure and formation energy", "method": {"name": "r²SCAN", "program": "dft", "known_error": "On alloys and other crystals with few anions or none in our tests, it missed measured formation enthalpies by 0.05 eV per atom and volumes by 1.5% on average. Its competing phases and elements may have used any of our builds. Put on one zero, their energies agreed within 0.13 meV per atom in nine of ten, but about one magnetic run in fifty ended in another state."}, "notes": ["A learned potential took the relaxation's first steps, and DFT finished it. No distortion of lower symmetry was looked for, except any that an order of spins or orbitals brings, so the crystal may be unstable against one.", "The hull is built from a list of measured and predicted phases of these elements, in the same method. Most of those were relaxed by a learned potential and then loosely by DFT, which in a few left the potential's cell as it was.", "In our tests the cohesive energies of 22 transition metals missed by 0.4 eV per atom on average, and a compound carries its elements' errors in proportion.", "The states at the Fermi level are averaged over about 0.1 eV.", "The formation energy is relative to hcp Sc (ferromagnetic in r²SCAN, unlike the real metal; the moments lower that metal by about 40 meV per Sc atom), fcc Pd (ferromagnetic in r²SCAN, unlike the real metal; the moments lower that metal by about 10 meV per Pd atom) and α-Ga.", "Our list of phases has no other structure of this formula, so none was compared."], "values": {"formation_energy_eV_per_atom": -0.671, "energy_above_hull_meV_per_atom": 76, "cohesive_energy_eV_per_atom": 4.13, "band_gap_eV": 0.0, "states_at_fermi_level_per_eV_per_atom": 0.33, "unenhanced_sommerfeld_coefficient_mJ_per_K2_per_mol_of_atoms": 0.77, "density_g_per_cm3": 7.85, "volume_Å3_per_atom": 16.46, "magnetic_order": "none", "dimensions_of_bonding": 3, "is_polar": false, "nearest_neighbours_Å": {"Pd–Ga": 2.59, "Sc–Pd": 3.0}, "neighbours": {"Sc": "6 Pd at 3.00 Å and 12 Ga at 3.35 Å", "Pd": "6 Ga at 2.59 Å, 3 Pd at 3.00 Å and 3 Sc at 3.00 Å", "Ga": "4 Pd at 2.59 Å, 4 Ga at 2.60 Å and 4 Sc at 3.35 Å [distorted icosahedron]"}, "lowest_mixture_of_other_formulas": [{"formula": "ScPdGa2", "space_group": "Cmcm", "share_of_atoms": 0.667, "formation_energy_eV_per_atom": -0.793, "structure_is_by_analogy": true}, {"formula": "PdGa", "space_group": "P2_13", "share_of_atoms": 0.333, "formation_energy_eV_per_atom": -0.656, "structure_is_from": "the Materials Project"}], "energy_above_that_mixture_meV_per_atom": 76}, "structure": {"cell": {"a": 5.192, "c": 4.231}, "sites": [["Sc", "1a", 0, 0, 0], ["Pd", "2c", "1/3", "2/3", 0], ["Ga", "3g", 0.5, 0, 0.5]], "relaxed_in": "r²SCAN", "before_relaxation": {"source": "a calculated one from the Alexandria database", "space_group": "P6/mmm", "cell": {"a": 5.257, "c": 4.248}, "sites": [["Sc", "1a", 0, 0, 0], ["Pd", "2c", "1/3", "2/3", 0], ["Ga", "3g", 0.5, 0, 0.5]]}}, "notes_on_the_results": {"notes": ["No lower state came from starting with parallel or opposed spins."]}, "run_times": {"relaxation_and_ground_state": ["The learned potential PET-MAD, first guess at the structure, which DFT may not use (6 atoms): 20 s on 4 vCPUs (Intel Xeon).", "r²SCAN single point, 10 runs: from 6 s (6 atoms, 432 k-points, light settings) to 20 s (12 atoms, 245 k-points, spin-polarised, light settings) on 4 vCPUs (Intel Xeon), summing to 1.8 min.", "r²SCAN single point, 2 runs (12 atoms, spin-polarised, light settings): 5 s (240 k-points) and 13 s (216 k-points) on 16 vCPUs.", "r²SCAN relaxation (6 atoms, 441 k-points, 4 steps): 11 s on 4 vCPUs (Intel Xeon).", "r²SCAN single point with band energies (6 atoms, 576 k-points, bands at 209 k-points): 13 s on 4 vCPUs (Intel Xeon).", "Together these used 15 vCPU-minutes."]}}